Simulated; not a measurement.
{"formula": "LiBa3Pu2O9", "space_group": "Cm", "property": "band gap", "method": {"name": "HSE06, without phonons or spin–orbit coupling", "program": "dft", "known_error": "We have no test on such magnets, and in our tests on four magnetic dioxides of actinides HSE06 missed the measured gap by 0.3 eV on average."}, "notes": ["The least direct gap is taken within one spin.", "Spin–orbit coupling, which is left out, splits a partly filled f shell, and may change this gap markedly.", "Coordinates of k are in the reciprocal axes of the conventional cell.", "The remaining notes are on the crystal's structure and ground state.", "A partly filled 5f shell has several states in r²SCAN, and a calculation can end in one that is up to 0.1 eV per atom above the lowest, with another gap and another ranking of the magnetic orders. An order of the 5f electrons can distort a crystal far more here than it really does: in our tests it strained a cubic one by 3.5%.", "r²SCAN puts the filled 5f levels of plutonium too high and the empty ones too low, so the real gap may be much wider than r²SCAN's, as it was by 1.5 to 2 eV in our tests of three dioxides.", "r²SCAN can choose the wrong magnetic order, or give one to a crystal that really has none."], "caution": "The crystal's structure or ground state is in some doubt; see the notes after the results.", "values": {"band_gap_eV": 2.51, "gap_type": "between opposite spins", "valence_top_at": "zone-boundary point k = (0.5, 0.5, 0)", "conduction_bottom_at": "zone-boundary point k = (0.5, 0.5, −0.5)", "least_direct_gap_eV": 2.76, "least_direct_gap_at": "zone-boundary point k = (0.5, 0.5, 0)", "band_gap_with_spin_orbit_eV": null}, "structure": {"cell": {"a": 10.408, "b": 5.998, "c": 7.43, "beta": 90.19}, "sites": [["Li", "2a", 0, 0, 0], ["Ba", "2a", 0.0026, 0, 0.4784], ["Ba", "2a", 0.3317, 0, 0.1288], ["Ba", "2a", 0.6655, 0, 0.8349], ["Pu", "2a", 0.3349, 0, 0.6524], ["Pu", "2a", 0.6677, 0, 0.3072], ["O", "2a", 0.1662, 0, 0.7936], ["O", "2a", 0.5137, 0, 0.504], ["O", "2a", 0.8222, 0, 0.1427], ["O", "4b", 0.0798, 0.2551, 0.1593], ["O", "4b", 0.2653, 0.244, 0.4774], ["O", "4b", 0.4049, 0.236, 0.8109]], "relaxed_in": "r²SCAN", "starting_structure": "a calculated one from the Alexandria database"}, "ground_state": {"method": "r²SCAN", "program": "dft", "energy_above_hull_meV_per_atom": 38, "band_gap_eV": 0.7, "band_gap_with_spin_orbit_eV": 0.61, "magnetic_order": "ferrimagnetic"}, "notes_on_the_results": {"notes": ["The valence top is in the majority spin, and the conduction bottom in the other.", "HSE06 with spin–orbit coupling isn't set up here for magnets. The change that the coupling makes in r²SCAN would leave a gap of 2.42 eV, but what it does to this partly filled shell there needn't hold in HSE06.", "The remaining notes are on the crystal's structure and ground state.", "The crystal's relaxation began in space group P-3m1 with 15 atoms in the primitive cell, and didn't keep that symmetry.", "The ground state's moments on plutonium are the spins alone, without the orbital moments that spin–orbit coupling brings. The real moments on plutonium, and their order, may be quite different, or they may vanish."]}, "run_times": {"this_property": ["HSE06 single point with band energies, 2 runs (15 atoms, 36 k-points, bands at 4 k-points, spin-polarised): 4.9 to 14 min each on 16 vCPUs (Intel Xeon).", "PBEsol+U single point, 2 runs (15 atoms, 16 k-points, spin-polarised): 25 to 44 s each on 4 vCPUs (Intel Xeon).", "PBEsol+U search for the lowest filling of the orbitals (15 atoms, 16 k-points, spin-polarised, light settings): 2.7 min on 4 vCPUs (Intel Xeon).", "Together these used 5.2 vCPU-hours."]}}